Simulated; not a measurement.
{"formula": "AgRhF6", "space_group": "Fm-3m", "property": "band gap", "method": {"name": "HSE06, without phonons or spin–orbit coupling", "program": "dft", "known_error": "In our one test on a magnet of a 4d or 5d metal HSE06's gap was about 2 eV wider than the measured one, and in 44 magnetic insulators of 3d metals it missed by 0.7 eV on average."}, "notes": ["The least direct gap is taken within one spin.", "The remaining notes are on the crystal's structure and ground state.", "r²SCAN can choose the wrong magnetic order, or give one to a crystal that really has none."], "caution": "The crystal's structure or ground state is in some doubt; see the notes after the results.", "values": {"band_gap_eV": 0.77, "gap_type": "between opposite spins", "valence_top_at": "L", "conduction_bottom_at": "L", "least_direct_gap_eV": 0.82, "least_direct_gap_at": "L"}, "structure": {"cell": {"a": 8.369}, "sites": [["Ag", "4a", 0, 0, 0], ["Rh", "4b", 0.5, 0.5, 0.5], ["F", "24e", 0.2746, 0, 0]], "relaxed_in": "r²SCAN", "starting_structure": "a calculated one from the Open Quantum Materials Database"}, "ground_state": {"method": "r²SCAN", "program": "dft", "energy_above_hull_meV_per_atom": 63, "band_gap_eV": 0.07, "magnetic_order": "ferromagnetic", "kind_of_order_is_decided_in_this_method": false}, "notes_on_the_results": {"notes": ["The valence top is in the majority spin, and the conduction bottom in the other.", "The remaining notes are on the crystal's structure and ground state.", "The crystal lies 63 meV per atom above another structure of this formula, one from Alexandria in space group R-3.", "The magnetic order is undecided, since the lowest states are too close to rank with confidence.", "A distortion to a lower symmetry strains the crystal by up to 1.5%, which is averaged out in the structure that is given.", "The ground state leaves out spin–orbit coupling, which is strong on Rh, and can change or remove the moments, and with them the order and any gap."]}, "run_times": {"this_property": ["HSE06 single point with band energies, 3 runs (8 atoms, 4×4×4 k-mesh, spin-polarised): from 27 s (bands at 5 k-points) to 34 s (bands at 4 k-points) on 16 vCPUs (AMD EPYC), summing to 89 s.", "PBEsol+U single point, 2 runs (8 atoms, 16 k-points, spin-polarised): 5 to 6 s each on 4 vCPUs (AMD EPYC).", "PBEsol+U search for the lowest filling of the orbitals (8 atoms, 16 k-points, spin-polarised, light settings): 22 s on 4 vCPUs (AMD EPYC).", "Together these used 26 vCPU-minutes."]}}